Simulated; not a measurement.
{"formula": "Rb3Ac2PuO6", "space_group": "C2/m", "property": "relaxed structure and formation energy", "method": {"name": "r²SCAN", "program": "dft", "known_error": "On compounds of Pa to Cm in our tests, with or without rVV10, it missed over 50 measured formation enthalpies by 0.07 to 0.08 eV per atom and 147 volumes by 2.2% on average."}, "notes": ["A learned potential took the relaxation's first steps, and DFT finished it. No distortion of lower symmetry was looked for, except any that an order of spins or orbitals brings, so the crystal may be unstable against one.", "The values with spin–orbit coupling rest on a further run, with no atom moved and the spins started along c. All the others leave it out. With Pa to Cm we haven't tested the coupling's effect on the formation energy against measurement, and it can differ much between functionals and between programs.", "The hull is built from a list of measured and predicted phases of these elements, in the same method. Most of those were relaxed by a learned potential and then loosely by DFT, which in a few left the potential's cell as it was.", "In our tests the cohesive energies of Th to Cm missed by up to 1 eV per atom.", "The density takes Pu's mass number as 244.", "A label such as Rb1 counts that element's sites, in the structure's order.", "The formation energy is relative to bcc Rb, fcc Ac, distorted δ-Pu (not its usual form, antiferromagnetic in r²SCAN, unlike the real metal) and O₂ molecules.", "Our list of phases has no other structure of this formula, so none was compared.", "A partly filled 5f shell has several states in r²SCAN, and a calculation can end in one that is up to 0.1 eV per atom above the lowest, with another gap and another ranking of the magnetic orders.", "The moments on plutonium are the spins alone, without the orbital moment, which opposes the spin and is usually as large or larger. The real moments on plutonium, and their order, may be quite different, or they may vanish. With five 5f electrons plutonium's real moment is about 1 μB at most, and with six it is zero, so a larger spin here doesn't mean a larger real moment.", "Actinium and plutonium have no stable isotopes, so this crystal is radioactive.", "Its gap is called direct or indirect in the zone of the magnetic cell, which is twice as large as the crystal's primitive cell and folds its bands. r²SCAN puts the filled 5f levels of plutonium too high and the empty ones too low, so the real gap may be much wider than r²SCAN's, as it was by 1.5 to 2 eV in our tests of three dioxides.", "With spin–orbit coupling a gap in r²SCAN is usually too narrow, so it needn't be nearer the real one than the gap without.", "r²SCAN can choose the wrong magnetic order, or give one to a crystal that really has none."], "caution": "Some of these results are doubtful; see the notes after them.", "structure": {"cell": {"a": 6.576, "b": 11.349, "c": 6.919, "beta": 108.59}, "sites": [["Rb", "2a", 0, 0, 0], ["Rb", "4g", 0, 0.3369, 0], ["Ac", "4h", 0, 0.1666, 0.5], ["Pu", "2d", 0, 0.5, 0.5], ["O", "4i", 0.2422, 0, 0.6851], ["O", "8j", 0.2204, 0.3412, 0.6838]], "relaxed_in": "r²SCAN", "before_relaxation": {"source": "a calculated one from the Alexandria database", "space_group": "C2/m", "cell": {"a": 6.585, "b": 11.409, "c": 6.984, "beta": 108.24}, "sites": [["Rb", "2a", 0, 0, 0], ["Rb", "4g", 0, 0.3375, 0], ["Ac", "4h", 0, 0.1669, 0.5], ["Pu", "2d", 0, 0.5, 0.5], ["O", "4i", 0.2436, 0, 0.6816], ["O", "8j", 0.2184, 0.3418, 0.6815]]}}, "values": {"formation_energy_eV_per_atom": -2.715, "energy_above_hull_meV_per_atom": 22, "cohesive_energy_eV_per_atom": 5.18, "band_gap_eV": 0.8, "gap_is_direct": true, "least_direct_gap_eV": 0.8, "density_g_per_cm3": 7.13, "volume_Å3_per_atom": 20.39, "magnetic_order": "antiferromagnetic", "kind_of_order_is_decided_in_this_method": false, "net_moment_μB_per_formula_unit": 0.0, "formation_energy_with_spin_orbit_eV_per_atom": -2.709, "band_gap_with_spin_orbit_eV": 0.58, "dimensions_of_bonding": 3, "is_polar": false, "nearest_neighbours_Å": {"Pu–O": 2.41, "Ac–O": 2.54, "Rb–O": 2.95}, "neighbours": {"Rb1": "6 O (4 at 2.98 and 2 at 3.08 Å) [RbO₆ octahedron, angles 75 to 105°]", "Rb2": "6 O (2 at 2.95, 2 at 2.99 and 2 at 3.11 Å) [RbO₆ octahedron, angles 75 to 103°]", "Ac": "6 O (4 at 2.54 and 2 at 2.55 Å) [AcO₆ octahedron, angles 78 to 99°]", "Pu": "6 O (4 at 2.41 and 2 at 2.43 Å) [PuO₆ octahedron, angles 83 to 97°]", "O1": "1 Pu at 2.43 Å, 2 Ac at 2.54 Å and 3 Rb (2 at 2.95 and 1 at 3.08 Å)", "O2": "1 Pu at 2.41 Å, 2 Ac at 2.54 and 2.55 Å and 3 Rb (1 at 2.98, 1 at 2.99 and 1 at 3.11 Å)"}, "shortest_distances_of_other_pairs_Å": {"Rb–Rb": 3.7, "Ac–Ac": 3.78, "Ac–Pu": 3.78, "Rb–Pu": 3.92, "Rb–Ac": 3.94}, "lowest_mixture_of_other_formulas": [{"formula": "Rb2PuO3", "space_group": "C2/m", "share_of_atoms": 0.5, "formation_energy_eV_per_atom": -2.475, "structure_is_by_analogy": true}, {"formula": "Ac2O3", "space_group": "P-3m1", "share_of_atoms": 0.417, "formation_energy_eV_per_atom": -3.6, "structure_is_from": "the Materials Project"}, {"formula": "Rb", "share_of_atoms": 0.083}], "energy_above_that_mixture_meV_per_atom": 22}, "notes_on_the_results": {"notes": ["The lowest orders that were compared lie within 1 meV per magnetic atom of each other, so in this method the crystal would order only below about 10 K, if at all, unless other pairs of spins couple more strongly.", "Through its 6 O, Ac shares edges with 3 Ac and 3 Pu. Through its 6 O, Pu shares edges with 6 Ac. That count leaves out Rb.", "The magnetic order is undecided, since the lowest states are too close to rank with confidence.", "The gap depends on the order: in r²SCAN and on the same k-points, another state, with a net moment of 5.0 μB per formula unit, has a gap that is 0.08 eV narrower.", "Spin–orbit coupling changes the gap by at most a third, and on average narrows the direct gaps by under a third of the least one, so the bands are taken not to be inverted by it."]}, "run_times": {"relaxation_and_ground_state": ["The learned potential PET-OMat, first guess at the structure, which DFT may not use (12 atoms): 9 s on 4 vCPUs (Intel Xeon).", "r²SCAN single point, 3 runs (12 atoms, spin-polarised): from 69 s (36 k-points) to 74 s (84 k-points, light settings) on 4 vCPUs (Intel Xeon), summing to 3.6 min.", "r²SCAN single point, 12 runs (spin-polarised): from 10 s (12 atoms, 128 k-points, light settings) to 70 s (12 atoms, 180 k-points) on 16 vCPUs, summing to 7.0 min.", "r²SCAN relaxation (12 atoms, 100 k-points, spin-polarised, 7 steps): 3.2 min on 16 vCPUs (Intel Xeon).", "r²SCAN single point with band energies, 3 runs (24 atoms, spin-polarised): from 84 s (32 k-points, bands at 12 k-points) to 4.0 min (90 k-points, bands at 154 k-points) on 16 vCPUs (Intel Xeon), summing to 8.1 min.", "r²SCAN+SOC single point with band energies, 2 runs (24 atoms, 32 k-points): 19 min (bands at 12 k-points) and 28 min (with a search for the band edges over many further k-points) on 16 vCPUs.", "Together these used 17 vCPU-hours."]}}